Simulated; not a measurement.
{"formula": "Ba5Zn4In", "space_group": "P4/mmm", "property": "electric field gradients and quadrupole couplings", "method": {"name": "r²SCAN", "program": "dft", "known_error": "In our tests on 74 crystals, 83 quadrupole couplings of various elements lay typically 10% from the measured ones, and within 25% four times in five, though small ones can be far off."}, "notes": ["The gradients are for atoms at rest. Vzz is the tensor's principal value of largest size. A coupling is the size of eQVzz/h, for the isotope's tabulated quadrupole moment Q (Stone, IAEA, INDC(NDS)-0833, 2021). A site's number counts its element's sites in the structure's order.", "Spin–orbit coupling is left out, which can move the gradients at and beside In. In our tests it moved some heavy elements' by next to nothing, and Bi's in Bi₂Se₃ by over half."], "caution": "Some of these results are doubtful; see the notes after them.", "values": {"sites": {"Ba1": {"Vzz_1e21_V_per_m2": 1.15, "asymmetry": 0.0, "isotope": "137Ba", "quadrupole_coupling_size_MHz": 6.55, "highest_NQR_line_MHz": 3.27}, "Ba2": {"Vzz_1e21_V_per_m2": 0.19, "asymmetry": 0.0, "isotope": "137Ba", "quadrupole_coupling_size_MHz": 1.1, "highest_NQR_line_MHz": 0.55}, "Ba3": {"Vzz_1e21_V_per_m2": -0.4, "asymmetry": 0.0, "isotope": "137Ba", "quadrupole_coupling_size_MHz": 2.3, "highest_NQR_line_MHz": 1.15}, "Zn1": {"Vzz_1e21_V_per_m2": null}, "Zn2": {"Vzz_1e21_V_per_m2": 0.98, "asymmetry": 0.0, "isotope": "67Zn", "quadrupole_coupling_size_MHz": 2.89, "highest_NQR_line_MHz": 0.867}, "In": {"Vzz_1e21_V_per_m2": -7.38, "asymmetry": 0.0, "Vzz_axis": "along c", "isotope": "115In", "quadrupole_coupling_size_MHz": 138, "highest_NQR_line_MHz": 23.0}}}, "structure": {"cell": {"a": 4.107, "c": 20.655}, "sites": [["Ba", "1a", 0, 0, 0], ["Ba", "2g", 0, 0, 0.1968], ["Ba", "2g", 0, 0, 0.3927], ["Zn", "2h", 0.5, 0.5, 0.0969], ["Zn", "2h", 0.5, 0.5, 0.2944], ["In", "1d", 0.5, 0.5, 0.5]], "relaxed_in": "r²SCAN", "starting_structure": "a calculated one from the Alexandria database"}, "ground_state": {"method": "r²SCAN", "program": "dft", "energy_above_hull_meV_per_atom": 50, "magnetic_order": "none"}, "notes_on_the_results": {"notes": ["In 10²¹ V/m², Vzz comes out as −0.19 (asymmetry 0.00) at Zn1. That isn't given as a value, since it changes much with the k-points.", "By Löwdin's projections, In's p orbital along the axis of Vzz holds 0.79 electrons, and the two across it 0.62 each on average. These counts move charge from anions to cations, so they compare only between sites with like neighbours, and to about 0.03 electron. In our tests an imbalance of under 0.2 electron followed the gradient poorly.", "At Ba1, Ba2, Ba3 and Zn2, a coarser mesh of k-points may change the gradient by up to a quarter, or by 0.04 × 10²¹ V/m² where it is small."]}, "run_times": {"this_property": ["r²SCAN single point with electric field gradients, 2 runs (10 atoms): 13 s (512 k-points) and 22 s (1,176 k-points) on 16 vCPUs (AMD EPYC).", "r²SCAN single point (10 atoms, 288 k-points): 39 s on 4 vCPUs (AMD EPYC).", "Together these used 12 vCPU-minutes."]}}